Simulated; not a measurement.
{"formula": "Sc5In3", "space_group": "P6_3/mcm", "property": "electric field gradients and quadrupole couplings", "method": {"name": "r²SCAN", "program": "dft", "known_error": "In our tests on 74 crystals, 83 quadrupole couplings of various elements lay typically 10% from the measured ones, and within 25% four times in five, though small ones can be far off."}, "notes": ["The gradients are for atoms at rest. Vzz is the tensor's principal value of largest size. A coupling is the size of eQVzz/h, for the isotope's tabulated quadrupole moment Q (Stone, IAEA, INDC(NDS)-0833, 2021). A site's number counts its element's sites in the structure's order.", "Spin–orbit coupling is left out, which can move the gradients at and beside In. In our tests it moved some heavy elements' by next to nothing, and Bi's in Bi₂Se₃ by over half."], "caution": "Some of these results are doubtful; see the notes after them.", "values": {"sites": {"Sc1": {"Vzz_1e21_V_per_m2": -1.71, "asymmetry": 0.0, "isotope": "45Sc", "quadrupole_coupling_size_MHz": 9.07, "highest_NQR_line_MHz": 1.94}, "Sc2": {"Vzz_1e21_V_per_m2": -2.26, "asymmetry": 0.04, "isotope": "45Sc", "quadrupole_coupling_size_MHz": 12.0, "highest_NQR_line_MHz": 2.58}, "In": {"Vzz_1e21_V_per_m2": 14.9, "asymmetry": 0.39, "Vzz_axis": "along c", "isotope": "115In", "quadrupole_coupling_size_MHz": 277, "highest_NQR_line_MHz": 45.6}}}, "structure": {"cell": {"a": 8.52, "c": 6.08}, "sites": [["Sc", "4d", "1/3", "2/3", 0], ["Sc", "6g", 0.236, 0, 0.25], ["In", "6g", 0.6002, 0, 0.25]], "relaxed_in": "r²SCAN", "starting_structure": "a calculated one from the Alexandria database"}, "ground_state": {"method": "r²SCAN", "program": "dft", "energy_above_hull_meV_per_atom": 41, "magnetic_order": "none"}, "notes_on_the_results": {"notes": ["By Löwdin's projections, In's p orbital along the axis of Vzz holds 0.84 electrons, and the two across it 1.05 each on average. These counts move charge from anions to cations, so they compare only between sites with like neighbours, and to about 0.03 electron. In our tests such counts followed large changes of a gradient, but not always those of about 10%.", "At Sc1 and Sc2, a coarser mesh of k-points may change the gradient by up to a quarter, or by 0.04 × 10²¹ V/m² where it is small."]}, "run_times": {"this_property": ["r²SCAN single point with electric field gradients (16 atoms, 704 k-points): 14 s on 16 vCPUs (AMD EPYC).", "r²SCAN single point with electric field gradients (16 atoms, 288 k-points): 35 s on 4 vCPUs (Intel Xeon).", "r²SCAN single point (16 atoms, 288 k-points): 62 s on 4 vCPUs (Intel Xeon).", "Together these used 10 vCPU-minutes."]}}